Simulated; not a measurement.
{"formula": "Nb4Sn2CN", "space_group": "P-3m1", "property": "orbital make-up of the electronic states", "method": {"name": "r²SCAN, with Löwdin's projections of the states", "program": "our DFT code", "known_error": "In our tests on 61 crystals, our DFT code and VASP agreed within 0.05 eV on a centre and 1 point on a share nine times in ten, but another choice of orbitals often changes a share by 10 to 60% of itself, and typically moves a centre by 0.1 eV, or by 0.3 for an early metal's d and 0.7 for a metal's p."}, "notes": ["Our DFT code projects the states on free atoms' orbitals, made orthogonal by Löwdin's method, and our own script averages over energy, so counts and shares are approximate.", "A shell's centre is the mean energy of the middle 80% of its filled states, over all its element's atoms, and its marks are the means around their 10% and 90% points. Its count includes its share of the bonds, so a formally empty shell has one too.", "What a shell has below the lowest energy that is counted, as in the 2s bands of N, O and F, is left out, so its count can be short.", "Energies are from the Fermi level, and states are counted down to −12 eV, or −17 for Sn 5s. A shell may have gaps between its marks, so its centre is a mean and needn't be a level. Weight in a distant band can pull a mark far out, and the centre too.", "Densities of states are of both spins, and are converged to about 5%, except beside narrow peaks and in dips. Those at the Fermi level are averaged over about 0.1 eV, so beside a steep edge they take in its tail.", "The rest of the states lies in shells that aren't named, such as most elements' outer s, or in no orbital, as between the atoms. Most metals' empty p shells aren't projected on, so their neighbours' counts and shares take in part of that weight.", "These states are calculated without spin–orbit coupling, which would split Sn 5p."], "structure": {"cell": {"a": 3.273, "c": 13.62}, "sites": [["Nb", "2d", "1/3", "2/3", 0.0833], ["Nb", "2d", "1/3", "2/3", 0.4209], ["Sn", "2d", "1/3", "2/3", 0.7476], ["C", "1a", 0, 0, 0], ["N", "1b", 0, 0, 0.5]], "relaxed_in": "r²SCAN", "starting_structure": "a calculated one from the Open Quantum Materials Database"}, "values": {"filled_shells": {"Nb 4d": {"electrons_per_atom": 4.0, "centre_eV": -3.26, "lower_mark_eV": -7.2, "upper_mark_eV": -0.6}, "Sn 5s": {"electrons_per_atom": 1.4, "centre_eV": -8.07, "lower_mark_eV": -10.6, "upper_mark_eV": -3.9}, "Sn 5p": {"electrons_per_atom": 2.7, "centre_eV": -3.68, "lower_mark_eV": -7.9, "upper_mark_eV": -1.3}, "C 2p": {"electrons_per_atom": 3.2, "centre_eV": -4.72, "lower_mark_eV": -5.9, "upper_mark_eV": -3.2}, "N 2p": {"electrons_per_atom": 4.0, "centre_eV": -6.56, "lower_mark_eV": -7.4, "upper_mark_eV": -4.6}}, "states_at_the_fermi_level_per_eV_per_atom": 0.42, "mean_states_per_eV_per_atom_in_ranges_from_the_fermi_level": {"−1.5 to 0 eV": 0.46, "−0.3 to 0 eV": 0.44, "0 to 0.3 eV": 0.57, "0 to 1.5 eV": 0.64}, "shares_at_the_fermi_level_percent": {"Nb 4d": 76, "Sn 5p": 12, "N 2p": 4, "C 2p": 2, "Sn 5s": 2, "the rest": 4}, "states_at_the_fermi_level_per_eV_per_atom_of_its_element": {"Nb 4d": 0.64, "Sn 5s": 0.034, "Sn 5p": 0.2, "C 2p": 0.079, "N 2p": 0.14}}, "ground_state": {"method": "r²SCAN", "program": "our DFT code", "energy_above_hull_meV_per_atom": 76, "magnetic_order": "none"}, "notes_on_the_results": {"notes": ["Within 1.5 eV of the Fermi level the density of states, per eV and atom and averaged over about 0.1 eV, is highest (0.80) at the upper end of that range. Within 1.5 eV of the Fermi level it is lowest (0.38) at the lower end of that range."]}, "run_times": {"this_property": ["Our DFT code, r²SCAN single point with density of states (8 atoms, 432 k-points, 2,645-point k-mesh for the density of states): 13 s on 16 vCPUs (Intel Xeon)."]}}